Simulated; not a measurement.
{"formula": "Ra2CuAmO6", "space_group": "I4/mmm", "property": "relaxed structure and formation energy", "method": {"name": "r²SCAN+U (U = 3 eV on Cu)", "program": "dft", "known_error": "On oxides, oxysalts and halides of mono- and divalent Cu in our tests, each left out of the fit of its elements' energies, it missed measured formation enthalpies by 0.02 eV per atom on average."}, "notes": ["DFT took every step of the relaxation. No distortion of lower symmetry was looked for, except any that an order of spins or orbitals brings, so the crystal may be unstable against one.", "The values with spin–orbit coupling rest on a further run, with no atom moved and the spins started along c. All the others leave it out. With Pa to Cm we haven't tested the coupling's effect on the formation energy against measurement, and it can differ much between functionals and between programs.", "The hull is built from a list of measured and predicted phases of these elements, in the same method. Most of those were relaxed by a learned potential and then loosely by DFT, which in a few left the potential's cell as it was.", "The energies of the metals with a U, and of O₂, F₂ and Cl₂, each have a shift that is fitted to measured formation enthalpies.", "The density takes Am's mass number as 243.", "A label such as O1 counts that element's sites, in the structure's order.", "Nearly all the compounds of Am and Ra from which the hull is built are copies of like elements' compounds, so a missing competing phase is likelier than usual.", "A partly filled 5f shell has several states in r²SCAN, and a calculation can end in one that is up to 0.1 eV per atom above the lowest, with another gap and another ranking of the magnetic orders. In our tests against measurement, r²SCAN bound trivalent americium too weakly, by about 0.8 eV for each Am atom, and tetravalent by 0.4. So it can make americium divalent where it really isn't.", "The moments on americium are the spins alone, without the orbital moment. In trivalent americium, the usual kind, the orbital moment cancels the spin, so americium may really have no moment.", "Radium and americium have no stable isotopes, so this crystal is radioactive.", "Its gap is called direct or indirect in the zone of the magnetic cell, which is twice as large as the crystal's primitive cell and folds its bands. r²SCAN puts the filled 5f levels of americium too high and the empty ones too low, so the real gap may be much wider than r²SCAN's, as it was by 1.5 to 2 eV in our tests of three dioxides.", "r²SCAN+U can choose the wrong magnetic order, or give one to a crystal that really has none."], "caution": "Some of these results are doubtful; see the notes after them.", "values": {"formation_energy_eV_per_atom": -2.369, "energy_above_hull_meV_per_atom": 0, "band_gap_eV": 0.47, "gap_is_direct": false, "least_direct_gap_eV": 0.57, "density_g_per_cm3": 9.31, "volume_Å3_per_atom": 15.24, "magnetic_order": "antiferromagnetic", "kind_of_order_is_decided_in_this_method": true, "net_moment_μB_per_formula_unit": 0.0, "formation_energy_with_spin_orbit_eV_per_atom": -2.444, "band_gap_with_spin_orbit_eV": 0.51, "dimensions_of_bonding": 3, "is_polar": false, "nearest_neighbours_Å": {"Am–O": 1.97, "Cu–O": 1.98, "Ra–O": 2.92}, "neighbours": {"Ra": "12 O (4 at 2.92 and 8 at 3.05 Å) [RaO₁₂ cuboctahedron]", "Cu": "6 O (4 at 1.98 and 2 at 2.54 Å)", "Am": "6 O (2 at 1.97 and 4 at 2.13 Å) [AmO₆ octahedron]", "O1": "1 Am at 1.97 Å, 1 Cu at 2.54 Å and 4 Ra at 2.92 Å", "O2": "1 Cu at 1.98 Å, 1 Am at 2.13 Å and 4 Ra at 3.05 Å"}, "shortest_distances_of_other_pairs_Å": {"Ra–Cu": 3.68, "Ra–Am": 3.68}, "lowest_mixture_of_other_formulas": [{"formula": "Ra2Am2O7", "space_group": "Imma", "share_of_atoms": 0.367, "formation_energy_eV_per_atom": -2.881, "structure_is_by_analogy": true}, {"formula": "Ra2Cu3O6", "space_group": "P2/m", "share_of_atoms": 0.367, "formation_energy_eV_per_atom": -1.545, "structure_is_by_analogy": true}, {"formula": "Ra2AmO5", "space_group": "C2/c", "share_of_atoms": 0.267, "formation_energy_eV_per_atom": -2.733, "structure_is_by_analogy": true}], "energy_above_that_mixture_meV_per_atom": -18}, "structure": {"cell": {"a": 5.811, "c": 9.029}, "sites": [["Ra", "4d", 0, 0.5, 0.25], ["Cu", "2a", 0, 0, 0], ["Am", "2b", 0, 0, 0.5], ["O", "4e", 0, 0, 0.2818], ["O", "8h", 0.2406, 0.2406, 0]], "relaxed_in": "r²SCAN+U (U = 3 eV on Cu)", "before_relaxation": {"source": "a guess, made by putting other elements into another crystal's structure, with its cell estimated from like compounds, by learned potentials and a fit to DFT's volumes", "left_out_as_compressed": true, "compared_with": "the relaxed cell, which is over 3% larger"}}, "notes_on_the_results": {"notes": ["Through its 12 O, Ra shares faces with 6 Ra, 4 Cu and 4 Am, and corners with 12 Ra. Through its 6 O, Cu shares faces with 8 Ra, and corners with 6 Am. Through its 6 O, Am shares faces with 8 Ra, and corners with 6 Cu.", "The formation energy is relative to bcc Ra, Cu's fitted energy, distorted double hcp Am (antiferromagnetic in r²SCAN, unlike the real metal) and O₂'s fitted energy.", "No other structure of this formula was found to lie lower.", "The relaxed crystal is itself among the listed phases, one built by analogy with a form of Ba₂CuUO₆.", "A distortion to a lower symmetry strains the crystal by up to 0.4% and shifts atoms by up to 0.04 Å, which is averaged out in the structure that is given. Before that averaging, Am has 6 O (2 at 1.97, 2 at 2.09 and 2 at 2.18 Å); Cu has 6 O (2 at 1.95, 2 at 2.01 and 2 at 2.54 Å).", "Occupations of the d shells' natural orbitals, out of 1 for each spin, with U = 3 eV on Cu: Cu, majority 1.00 × 2, 0.99, 0.98, 0.95 and minority 1.00 × 2, 0.99, 0.97, 0.39.", "The electrons with a U may settle in several states, and this is the lowest that a search found in this cell.", "Spin–orbit coupling changes the gap by at most a third, and on average narrows the direct gaps by under a third of the least one, so the bands are taken not to be inverted by it."]}, "run_times": {"relaxation_and_ground_state": ["r²SCAN+U single point, 37 runs (spin-polarised): from 26 s (10 atoms, 6×6×6 k-mesh, light settings) to 3.7 min (10 atoms, 245 k-points) on 4 vCPUs (Intel Xeon), summing to 50 min.", "r²SCAN+U single point, 36 runs (spin-polarised): from 13 s (10 atoms, 5×5×5 k-mesh, light settings) to 13 min (40 atoms, 216 k-points) on 16 vCPUs, summing to 66 min.", "r²SCAN+U search for the lowest filling of the orbitals, 3 runs (spin-polarised, light settings): from 34 s to 97 s (both of those: 10 atoms, 16 k-points) on 4 vCPUs (Intel Xeon), summing to 3.1 min.", "r²SCAN+U relaxation, 7 runs (spin-polarised): from 39 s (10 atoms, 245 k-points, 2 steps) to 15 min (40 atoms, 32 k-points, 10 steps) on 16 vCPUs (Intel Xeon), summing to 26 min.", "r²SCAN+U single point with band energies, 3 runs (20 atoms, spin-polarised): from 45 s (36 k-points, bands at 14 k-points) to 1.7 min (144 k-points, bands at 102 k-points) on 16 vCPUs (Intel Xeon), summing to 3.8 min.", "r²SCAN+U+SOC single point with band energies, 2 runs (20 atoms, 36 k-points): 6.3 min (bands at 14 k-points) and 19 min (with a search for the band edges over many further k-points) on 16 vCPUs (Intel Xeon).", "Together these used 36 vCPU-hours."]}}